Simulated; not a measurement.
{"film": "amorphous Ga–Zn oxide (Ga:Zn = 1:2)", "defect": "one added H", "method": "Plane-wave PAW DFT in VASP 6.6.1, with the potentials In_d, Ga_d_GW, Zn, O and H, at 450 eV, in a periodic amorphous cell of about 72 metal atoms, made self-consistent at the one k-point (¼, ¼, ¼). Each run begins with a rough one in PBEsol, which in a charged cell gives a BRMIX warning, as it starts from neutral atoms. Every run is a single point at a structure that r²SCAN relaxed in our DFT code, in a cell that a learned potential had quenched. A defect's structure is a minimum from a search about one site. It needn't be the lowest there, nor its charge the stable one. The cell has one defect for about 100 O, and a uniform background cancels any charge. Its O are matched to the perfect film's by the least movement, which also names any vacant site, and a distance from the defect is from the nearest of that site and its H. r²SCAN and LAK are meta-GGAs, and HSE06 is a screened hybrid. A shift is a core electron's binding energy, as XPS sees it, less its element's mean in the perfect cell. An initial-state shift has no hole, and is that of the depth of r²SCAN's 1s level, for the metals too. A shift with the hole comes from the cost in total energy of taking an electron from one atom's O 1s, In 3d, Ga 2p or Zn 2p shell and out of the cell, while the valence electrons relax, without spin, and the atoms and the other core electrons are held. That cost less the 1s level's depth is set against its mean over eight O, or two atoms of that metal, drawn at random from the perfect cell, and the difference is added to the initial-state shift. A defect's cell is aligned with the perfect one on the levels of the half of the atoms that lie furthest from the defect. The atoms described are any hydroxyl's O, the nearest metal to any H on metal and, where electrons are trapped, the nearby metal or pair of metals whose spheres gain most s electrons in r²SCAN. Beside an H, those must also match the metals that hold the electrons in our DFT code. If that leaves no O or no metal, the most changed one is added, which is that within 4 Å whose 1s level the defect moves most, up or down. In, Ga and Zn count as bonded to O within 2.65, 2.35 and 2.5 Å, and to H within 2.45, 2.2 and 2.25, and H to O within 1.3.", "film's_making": "The film is modelled by 7 cubic, periodic and stoichiometric cells of 156 atoms, with no surface and no hydrogen of their own. A learned potential cooled each from a melt, at 30 K/ps from 1,900 to 700 K, at no pressure. Most compositions were cooled more slowly, but those like this one then tend to crystallise. 1 more of this film's cells was dropped for beginning to crystallise. r²SCAN relaxed the cells to zero pressure, though a cube keeps a shear stress of about 1 GPa, and aged them: it put a vacancy (neutral, and +2) or a proton at each O, or a hydride beside each metal atom, relaxed, undid that and relaxed again, and kept any form that was over 0.04 eV lower with no O–O or metal–metal bond. A wider search can still find lower ones. A sputtered or ALD film isn't made so, and its structure may differ.", "known_errors": "An initial-state shift can have the wrong sign beside a defect: in our first 450 or so defects, r²SCAN's hole added 0.4 to 1.0 eV at a hydroxyl, and took 0.3 to 1.0 eV from a metal with trapped electrons, 0.2 ± 0.1 from a hydride's metal and 0.1 ± 0.2 from an O beside a vacancy. Beside a charged defect that was alone, with no free carriers, the shifts would be roughly 0.2 eV higher for each positive charge and lower for each negative one, which can be 100% of them, and that isn't added. The few drawn atoms leave the zero of the shifts with a hole unsure by about 0.04 eV, or 8% of a shift of 0.5 eV. In five defects' cells, a cutoff of 600 eV or four k-points moved r²SCAN's shifts by at most 0.01 eV, or 2% of their mean size. Between gases, such shifts were within about 5% of those of PySCF with all electrons, though each metal had only two or three gases. No larger cell was tried, and no second code has repeated a film.", "lab_check": "Against hydroxyls' measured O 1s shifts in eight crystalline hydroxides and oxyhydroxides, r²SCAN's were 14% (0.16 eV) off on average, mostly too small, which passes our bar of 25%. LAK's and HSE06's were 12% off. In amorphous InGaZnO₄, ZnGa₂O₄ and ZnAl₂O₄, seven separations of O 1s from a metal's line, less the same in that metal's own oxide, were 92% (0.23 eV) off in r²SCAN, which misses that bar, though the sources themselves scatter by 0.1 to 0.3 eV. The shifts of metal–metal bonds in GaSe and InSe had the right sign and were 33% too small, but are too few for a test. No shift at a vacancy or a hydride was checked.", "series": "XPS shifts: added H atoms in amorphous Ga–Zn oxide (Ga:Zn = 1:2)", "cell": {"name": "cell 2, site 134", "atoms_with_no_defect": "Ga24 Zn48 O84", "side_Å": 12.45, "film's_density_g/cm³": 5.14}, "charge": "+1", "hydrogen_is": "a hydroxyl", "atoms_within_4_Å_of_the_defect_or_described_below,_by_their_numbers_in_this_cell,_xyz_in_Å": "H 156: 0.00 0.00 0.00; O 138: -0.51 -0.50 0.65; O 91: 1.39 0.26 -1.43; Zn 60: 0.59 -1.38 1.97; Zn 64: -2.43 -0.17 1.14; Zn 24: -1.93 1.95 -0.63; O 145: -0.43 2.78 0.15; Ga 1: 0.16 0.42 -2.81; Ga 9: 2.42 -1.29 -1.41; O 78: -0.77 -1.18 -2.79; O 82: -0.96 1.86 -2.40; O 134: -3.11 0.40 -0.63; O 120: 0.98 1.57 2.69; Zn 63: -2.57 -1.14 -1.67; Zn 54: 2.63 1.73 -1.07; Zn 58: -0.27 -2.83 -1.80; O 76: 1.52 -2.84 -1.15; Zn 44: 2.73 0.78 1.95; O 114: -2.13 1.24 2.43; Ga 16: -0.06 2.93 1.89; O 122: 0.02 -3.16 1.56; O 94: 2.54 -1.10 2.23; Zn 42: -1.76 -3.05 0.99; O 135: -2.06 -2.88 -0.95; Zn 45: -0.71 0.67 3.61; Zn 57: 0.10 3.41 -1.61; O 141: 3.73 -0.85 -0.26; O 117: -0.65 -1.27 3.67; O 85: 3.27 2.16 0.68", "about_this_form": ["The film doesn't go back once this defect is undone, so its changes include a lasting rearrangement."], "atoms": [{"line": "O 1s of atom 138", "is": "a hydroxyl's O", "neighbours_(and_how_many_O_each_metal_has)": "Zn at 1.93 Å (4 O), Zn at 2.01 Å (4 O); H at 0.970 Å", "from_the_defect_Å": 0.97, "in_the_perfect_film": "Ga at 1.88 Å (4 O), Zn at 1.95 Å (4 O), Zn at 1.99 Å (4 O)", "moved_from_there_Å": 0.39, "initial-state_shift_in_r²SCAN_eV": -0.14, "of_which_the_change_from_the_perfect_film_eV": 0.38, "shift_with_the_hole_eV": {"r²SCAN": 0.58, "LAK": 0.73, "HSE06": 0.56}}, {"line": "Ga 2p of atom 1", "is": "the most changed metal within 4 Å", "neighbours": "O at 1.85, 1.86, 1.86 and 1.90 Å; nearest metal Ga at 2.93 Å", "from_the_defect_Å": 2.84, "in_the_perfect_film": "O at 1.82, 1.84, 1.87 and 1.88 Å; nearest metal Zn at 2.85 Å", "moved_from_there_Å": 1.41, "initial-state_shift_in_r²SCAN_eV": -0.05, "of_which_the_change_from_the_perfect_film_eV": 0.3, "shift_with_the_hole_eV": {"r²SCAN": -0.06, "LAK": -0.04, "HSE06": -0.05}}], "other_atoms_within_4_Å": {"columns": "the atom (and its neighbours), its distance from the defect in Å, its initial-state shift in r²SCAN, and the change in that from the perfect film, in eV", "rows": ["O 91 (Ga2Zn) 2.01 0.18 0.34", "Zn 60 (4 O) 2.48 -0.18 -0.14", "Zn 64 (4 O) 2.69 -0.28 -0.01", "Zn 24 (4 O) 2.81 -0.03 -0.10", "O 145 (GaZn2) 2.82 -0.29 0.09", "Ga 9 (4 O) 3.09 -0.34 0.13", "O 78 (GaZn3) 3.12 -0.16 0.28", "O 82 (GaZn3) 3.19 -0.11 -0.01", "O 134 (Zn4) 3.19 0.17 0.19", "O 120 (GaZn3) 3.26 0.01 0.02", "Zn 63 (4 O) 3.27 -0.28 -0.11", "Zn 54 (4 O) 3.32 0.16 -0.04", "Zn 58 (4 O) 3.36 -0.22 -0.03", "O 76 (GaZn2) 3.42 -0.26 0.01", "Zn 44 (4 O) 3.44 0.39 0.06", "O 114 (GaZn2) 3.46 -0.26 -0.05", "Ga 16 (4 O) 3.49 -0.12 0.12", "O 122 (GaZn2) 3.52 -0.64 -0.14", "O 94 (GaZn3) 3.56 0.43 0.02", "Zn 42 (4 O) 3.66 -0.60 -0.09", "O 135 (Zn4) 3.66 -0.37 0.11", "Zn 45 (4 O) 3.74 -0.10 0.08", "Zn 57 (4 O) 3.77 -0.01 0.02", "O 141 (Ga2) 3.84 -0.75 0.14", "O 117 (Zn4) 3.93 0.03 0.09", "O 85 (GaZn2, was GaZn3) 3.98 0.30 -0.05"]}, "initial-state_shifts_in_r²SCAN_of_the_cell's_83_O_other_than_a_hydroxyl's": {"mean_change_from_the_perfect_film_of_the_14_within_4_Å_eV": 0.07, "greatest_eV": {"here": 0.81, "at_the_same_sites_in_the_perfect_film": 0.9}, "number_over_+0.8_eV": {"here": 2, "at_the_same_sites_in_the_perfect_film": 3}}, "rough_addition_to_the_shifts_beside_the_defect_if_it_were_alone,_with_no_background_or_free_carriers,_as_a_point_charge_in_the_film's_calculated_static_permittivity_eV": 0.25, "mean_seconds_for_one_hole_on_16_vCPUs,_with_the_last_two_starting_from_r²SCAN's_orbitals": {"the start in PBEsol": 209, "r²SCAN": 228, "LAK": 250, "HSE06": 2118}, "run_times": ["r²SCAN ground state, with core levels and field gradients, in VASP, 2 runs (156 to 157 atoms): 499 to 510 s each on 16 vCPUs (AMD EPYC, Intel Xeon).", "single points with a core hole in r²SCAN, then LAK, then HSE06, in VASP, 2 runs (157 atoms): 2,758 to 2,855 s each on 16 vCPUs (AMD EPYC, Intel Xeon).", "LAK ground state, with core levels and field gradients, in VASP (157 atoms): 815 s on 16 vCPUs (Intel Xeon).", "HSE06 ground state, with core levels and field gradients, in VASP (157 atoms): 2,522 s on 16 vCPUs (Intel Xeon)."]}